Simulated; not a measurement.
{"formula": "C2H10Ga2Ge4N2O12", "space_group": "P-1", "property": "orbital make-up of the electronic states", "method": {"name": "r²SCAN+rVV10, with Löwdin's projections of the states", "program": "our DFT code", "known_error": "In our tests on 61 crystals, our DFT code and VASP agreed within 0.05 eV on a centre and 1 point on a share nine times in ten, but another choice of orbitals often changes a share by 10 to 60% of itself, and typically moves a centre by 0.1 eV, or by 0.3 for an early metal's d and 0.7 for a metal's p."}, "notes": ["Our DFT code projects the states on free atoms' orbitals, made orthogonal by Löwdin's method, and our own script averages over energy, so counts and shares are approximate.", "A shell's centre is the mean energy of the middle 80% of its filled states, over all its element's atoms, and its marks are the means around their 10% and 90% points. Its count includes its share of the bonds, so a formally empty shell has one too.", "What a shell has below the lowest energy that is counted, as in the 2s bands of N, O and F, is left out, so its count can be short.", "Energies are from the valence-band top, and states are counted down to −12 eV, or −17 for Ga 4s and Ge 4s. A shell may have gaps between its marks, so its centre is a mean and needn't be a level. Weight in a distant band can pull a mark far out, and the centre too.", "The shares of the highest filled and the lowest empty state are means over any states that are degenerate with them. Those within 0.3 eV can differ, since a flatter band nearby can outweigh that state.", "The rest of the states lies in shells that aren't named, such as most elements' outer s, or in no orbital, as between the atoms.", "The remaining notes are on the crystal's structure and ground state.", "The gap in r²SCAN+rVV10 is typically 20 to 30% too narrow, by our tests."], "values": {"filled_shells": {"N 2p": {"electrons_per_atom": 3.9, "centre_eV": -6.25, "lower_mark_eV": -8.1, "upper_mark_eV": -2.7}, "H 1s": {"electrons_per_atom": 0.6, "centre_eV": -5.26, "lower_mark_eV": -8.6, "upper_mark_eV": -2.1}, "Ga 4s": {"electrons_per_atom": 0.5, "centre_eV": -5.31, "lower_mark_eV": -7.2, "upper_mark_eV": -2.8}, "Ga 4p": {"electrons_per_atom": 0.8, "centre_eV": -2.84, "lower_mark_eV": -5.0, "upper_mark_eV": -1.1}, "Ge 4s": {"electrons_per_atom": 0.5, "centre_eV": -6.82, "lower_mark_eV": -8.3, "upper_mark_eV": -4.3}, "Ge 4p": {"electrons_per_atom": 1.0, "centre_eV": -3.52, "lower_mark_eV": -5.6, "upper_mark_eV": -1.5}, "C 2p": {"electrons_per_atom": 2.9, "centre_eV": -4.22, "lower_mark_eV": -7.8, "upper_mark_eV": -1.7}, "O 2p": {"electrons_per_atom": 5.0, "centre_eV": -1.75, "lower_mark_eV": -5.3, "upper_mark_eV": -0.2}}, "shares_within_0.3_eV_of_the_valence_band_top_percent": {"O 2p": 95, "C 2p": 1, "N 2p": 1, "the rest": 2}, "shares_within_0.3_eV_of_the_conduction_band_bottom_percent": {"Ge 4s": 32, "Ga 4s": 17, "O 2p": 15, "H 1s": 7, "C 2p": 2, "Ge 4p": 2, "Ga 4p": 1, "N 2p": 1, "the rest": 24}, "shares_of_the_highest_filled_state_percent": {"O 2p": 97, "N 2p": 1, "the rest": 2}, "shares_of_the_lowest_empty_state_percent": {"Ge 4s": 33, "Ga 4s": 18, "O 2p": 13, "H 1s": 7, "C 2p": 2, "N 2p": 1, "the rest": 25}}, "structure": {"cell": {"a": 7.129, "b": 7.523, "c": 7.448, "alpha": 114.32, "beta": 99.63, "gamma": 108.61}, "sites": [["N", "2i", 0.122, 0.034, 0.261], ["H", "2i", 0.0212, 0.0855, 0.332], ["H", "2i", 0.0686, 0.8733, 0.2157], ["H", "2i", 0.1674, 0.2352, 0.1291], ["H", "2i", 0.2188, 0.0057, 0.0057], ["H", "2i", 0.2758, 0.1198, 0.3693], ["Ga", "2i", 0.418, 0.1861, 0.7612], ["Ge", "2i", 0.2149, 0.5302, 0.8151], ["Ge", "2i", 0.2515, 0.6795, 0.469], ["C", "2i", 0.1127, 0.0632, 0.0759], ["O", "2i", 0.0532, 0.5237, 0.2184], ["O", "2i", 0.2124, 0.9031, 0.6218], ["O", "2i", 0.2574, 0.3288, 0.846], ["O", "2i", 0.2433, 0.5102, 0.577], ["O", "2i", 0.3742, 0.7823, 0.0332], ["O", "2i", 0.4939, 0.76, 0.4368]], "relaxed_in": "r²SCAN+rVV10", "starting_structure": "a calculated one from the Materials Project"}, "ground_state": {"method": "r²SCAN+rVV10", "program": "our DFT code", "energy_above_hull_meV_per_atom": 56, "magnetic_order": "none"}, "run_times": {"this_property": ["Our DFT code, r²SCAN+rVV10 single point with density of states (32 atoms, 4×4×4 k-mesh, 9×9×9 k-mesh for the density of states): 70 s on 16 vCPUs (AMD EPYC)."]}}